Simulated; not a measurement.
{"formula": "Cu2CdIn2Se5", "space_group": "Cm", "property": "surface energy and work function", "of": {"face": "(1 0 0)", "terminations": ["CuSe, with InSe at 1.99 Å beneath it as cut", "CdSe, with In at 2.24 Å beneath it as cut"]}, "method": {"name": "r²SCAN+rVV10 on a slab", "program": "dft", "known_error": "In our r²SCAN tests, work functions were 0.2 eV too low on average and up to 0.7 (37 faces of 16 crystals), and five elements' mean surface energies within 21% of measurement; compounds' are untested."}, "notes": ["The surface stress is rough: in our test on one face of a metal, it went from 0.8 to 1.9 N/m with the mesh and the thickness.", "The cut breaks 4.1 Cd–Se (2.60 Å) and 4.1 Cu–Se (2.43 Å) bonds per nm², for the two new faces together.", "The slab's two sides differ, so its energy and stress are their means, and any pair of numbers is in the order of the terminations.", "The slab is bare and stoichiometric. A learned potential (PET-OMat) chose its cut and starting positions, from which r²SCAN+rVV10 relaxed it, with its middle held. A reconstruction may have been missed, and no other thickness was tried.", "The remaining notes are on the crystal's structure and ground state.", "r²SCAN+rVV10 puts Cu's and Ag's filled d levels too high, so such a compound's gap is typically 0.6 to 1.1 eV too narrow, and can close."], "values": {"mean_surface_energy_J_per_m2": 0.65, "work_function_eV": [5.56, 3.32], "mean_tensile_surface_stress_averaged_over_directions_N_per_m": -0.1, "outer_atoms_move_out_from_slab_middle_A": [{"Se": 0.13, "Cu": -0.52}, {"Cd": -0.4, "Se": 0.15}]}, "structure": {"cell": {"a": 21.541, "b": 4.139, "c": 5.826, "beta": 105.61}, "sites": [["Cu", "2a", 0, 0, 0], ["Cu", "2a", 0.1914, 0, 0.1984], ["Cd", "2a", 0.4007, 0, 0.417], ["In", "2a", 0.5951, 0, 0.6087], ["In", "2a", 0.7939, 0, 0.8169], ["Se", "2a", 0.0953, 0, 0.3332], ["Se", "2a", 0.288, 0, 0.5324], ["Se", "2a", 0.4988, 0, 0.7927], ["Se", "2a", 0.6948, 0, 0.9895], ["Se", "2a", 0.9031, 0, 0.1385]], "relaxed_in": "r²SCAN+rVV10", "starting_structure": "a calculated one, made by putting other elements into a structure from the Materials Project or the Crystallography Open Database and relaxing it with the learned potential PET-OMat", "slab": {"atoms": 20, "thickness_A": 20.7, "surface_cell": {"a": 4.14, "b": 5.83, "gamma": 90.0}}}, "ground_state": {"method": "r²SCAN+rVV10", "program": "dft", "energy_above_hull_meV_per_atom": 11, "magnetic_order": "none"}, "notes_on_the_results": {"notes": ["Another cut of this face gives 0.66 J/m², as the mean of its two sides."]}, "run_times": {"this_property": ["The learned potential PET-OMat, first guess at the structure, which DFT may not use (10 atoms): 9 s on 4 vCPUs (AMD EPYC).", "The learned potential PET-OMat, screening and relaxations of candidate slabs, 3 runs (at most 112 atoms): from 55 s (1 face) to 3.3 min (14 faces) on 16 vCPUs, summing to 5.4 min.", "r²SCAN+rVV10 relaxation in a fixed cell, 5 runs (cell with vacuum): from 53 s (20 atoms, 63 k-points, 4 steps) to 7.6 min (60 atoms, 20 k-points, 8 steps) on 16 vCPUs (AMD EPYC), summing to 19 min.", "r²SCAN+rVV10 single point, 8 runs: from 75 s (20 atoms, 140 k-points, cell with vacuum) to 4.0 min (60 atoms, 35 k-points, cell with vacuum) on 16 vCPUs (AMD EPYC), summing to 19 min.", "r²SCAN+rVV10 single point with band energies (50 atoms, 30 k-points, bands at 14 k-points, cell with vacuum): 3.5 min on 16 vCPUs (AMD EPYC).", "Together these used 13 vCPU-hours.", "These runs were for 5 cuts of its faces together."]}}